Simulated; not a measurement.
{"material": "amorphous Y₀.₆Al₀.₄O₁.₀₉N₀.₂₇ on GaN", "family": "amorphous insulators on GaN and silicon carbide", "design": {"channel": "GaN", "host": "Y", "guest": "Al", "share": 0.4, "nitrogen": 0.2}, "what": "one periodic stack of amorphous Y₀.₆Al₀.₄O₁.₀₉N₀.₂₇ and GaN(0001), with two interfaces", "formula": "Al20Ga120Y30H18N136O60", "method": "Quenched from the melt with the learned potential PET-MAD, and partly relaxed in r²SCAN with the channel's inner planes held. The barriers use this stack's line-up, HSE06 edges for the channel, and dielectric-dependent PBE0 edges for the vibrating glass. The channel is two mirrored halves, whose backs are capped with hydrogen and face each other across a gap.", "check_against_measurements": {"summary": "Barriers for holes were compared with 18 photoemission values from three groups, mostly of simple oxides on GaN. A change of insulator within one group's values was 0.63 eV off, against 1.03 eV for predicting no change, but among the metal oxides alone it was hardly better than predicting no change. Barriers for electrons failed the same check (1.6 eV off, no better than no change), and oxynitrides, the interface's own dipole and the other properties are unchecked.", "properties": {"barrier for holes": {"bar": "missed, with an error in a change of 0.63 eV, where 0.5 was allowed and predicting no change gives 1.03", "least_change_taken_as_resolved": "0.65 eV"}}, "failed": {"barrier for electrons": "an error in a change of 1.63 eV, against a bar of 0.50 and 1.60 for predicting no change"}}, "known_limit": "Against 12 measured cases on GaN and SiC, ten of this method's conduction edges were within about 0.8 eV, as often high as low. MgO's was about 3 eV too low, and that of an oxide of Al and Ti 1.5 eV too high. So a change in the barrier for electrons between insulators was no better than predicting none.", "caveats": ["By our own rule, a cell is partly crystallised if its cations' strongest Bragg peak is over half a perfect crystal's. Glassy ones have 0.15 to 0.4 of it, and some lie between.", "The hybrid's gaps of these glasses can miss those of real films by about 2 eV either way. Silica's is 9.9 eV against a measured 8.9 (Afanas'ev and Stesmans, 2000), and MgO's barriers on GaN are 2.3 eV for holes and 0.1 for electrons, against a measured 1.2 and 2.8 (Supardan and colleagues, 2019)."], "quench_ps": 13.8, "partly_crystallised": false, "strongest_bragg_peak_of_the_cations": 0.199, "barriers_ev": {"electrons": 1.085, "holes": 0.475}, "r2scan_gap_at_one_k_point_ev": 1.434, "largest_force_left_ev_angstrom": 0.101, "structure_from_learned_potential": {"lattice_angstrom": [[9.567, 5.524, 0.0], [-9.567, 5.524, 0.0], [0.0, 0.0, 47.484]], "sites_fractional": [["Ga", 0.9997, 0.5048, 0.5914], ["Ga", 0.1578, 0.8378, 0.5934], ["Ga", 0.996, 0.0004, 0.5932], ["Ga", 0.164, 0.3301, 0.5819], ["Ga", 0.3305, 0.6682, 0.5886], ["Ga", 0.3412, 0.174, 0.5929], ["Ga", 0.4954, 0.4976, 0.5918], ["Ga", 0.6654, 0.8333, 0.5884], ["Ga", 0.4912, 0.9948, 0.5912], ["Ga", 0.6682, 0.3339, 0.5944], ["Ga", 0.8241, 0.661, 0.5924], ["Ga", 0.8249, 0.1614, 0.5913], ["N", 0.1641, 0.6724, 0.5778], ["N", 0.3271, 0.0004, 0.5779], ["N", 0.167, 0.1646, 0.5772], ["N", 0.3308, 0.4998, 0.577], ["N", 0.4978, 0.8333, 0.5765], ["N", 0.5036, 0.3379, 0.5778], ["N", 0.6599, 0.6622, 0.577], ["N", 0.8334, 0.001, 0.5768], ["N", 0.6602, 0.1626, 0.5782], ["N", 0.8323, 0.4997, 0.5777], ["N", 0.9918, 0.8308, 0.5781], ["N", 0.9963, 0.3328, 0.578], ["Ga", 0.1655, 0.6683, 0.5365], ["Ga", 0.332, 0.9995, 0.5369], ["Ga", 0.1668, 0.163, 0.5356], ["Ga", 0.3359, 0.502, 0.535], ["Ga", 0.5005, 0.8347, 0.5357], ["Ga", 0.5011, 0.3338, 0.5369], ["Ga", 0.6666, 0.6656, 0.5362], ["Ga", 0.8344, 0.0005, 0.5362], ["Ga", 0.6652, 0.1664, 0.537], ["Ga", 0.8322, 0.4999, 0.5369], ["Ga", 0.9989, 0.8324, 0.5371], ["Ga", 0.997, 0.3333, 0.5355], ["N", 0.0, 0.5, 0.5227], ["N", 0.1667, 0.8333, 0.5227], ["N", 0.0, 0.0, 0.5227], ["N", 0.1667, 0.3333, 0.5227], ["N", 0.3333, 0.6667, 0.5227], ["N", 0.3333, 0.1667, 0.5227], ["N", 0.5, 0.5, 0.5227], ["N", 0.6667, 0.8333, 0.5227], ["N", 0.5, 0.0, 0.5227], ["N", 0.6667, 0.3333, 0.5227], ["N", 0.8333, 0.6667, 0.5227], ["N", 0.8333, 0.1667, 0.5227], ["Ga", 0.0, 0.5, 0.4815], ["Ga", 0.1667, 0.8333, 0.4815], ["Ga", 0.0, 0.0, 0.4815], ["Ga", 0.1667, 0.3333, 0.4815], ["Ga", 0.3333, 0.6667, 0.4815], ["Ga", 0.3333, 0.1667, 0.4815], ["Ga", 0.5, 0.5, 0.4815], ["Ga", 0.6667, 0.8333, 0.4815], ["Ga", 0.5, 0.0, 0.4815], ["Ga", 0.6667, 0.3333, 0.4815], ["Ga", 0.8333, 0.6667, 0.4815], ["Ga", 0.8333, 0.1667, 0.4815], ["N", 0.1667, 0.6667, 0.468], ["N", 0.3333, 1.0, 0.468], ["N", 0.1667, 0.1667, 0.468], ["N", 0.3333, 0.5, 0.468], ["N", 0.5, 0.8333, 0.468], ["N", 0.5, 0.3333, 0.468], ["N", 0.6667, 0.6667, 0.468], ["N", 0.8333, 1.0, 0.468], ["N", 0.6667, 0.1667, 0.468], ["N", 0.8333, 0.5, 0.468], ["N", 0.0, 0.8333, 0.468], ["N", 1.0, 0.3333, 0.468], ["Ga", 0.1667, 0.6667, 0.4268], ["Ga", 0.3333, 1.0, 0.4268], ["Ga", 0.1667, 0.1667, 0.4268], ["Ga", 0.3333, 0.5, 0.4268], ["Ga", 0.5, 0.8333, 0.4268], ["Ga", 0.5, 0.3333, 0.4268], ["Ga", 0.6667, 0.6667, 0.4268], ["Ga", 0.8333, 1.0, 0.4268], ["Ga", 0.6667, 0.1667, 0.4268], ["Ga", 0.8333, 0.5, 0.4268], ["Ga", 0.0, 0.8333, 0.4268], ["Ga", 1.0, 0.3333, 0.4268], ["N", 0.0, 0.5, 0.4133], ["N", 0.1667, 0.8333, 0.4133], ["N", 0.0, 0.0, 0.4133], ["N", 0.1667, 0.3333, 0.4133], ["N", 0.3333, 0.6667, 0.4133], ["N", 0.3333, 0.1667, 0.4133], ["N", 0.5, 0.5, 0.4133], ["N", 0.6667, 0.8333, 0.4133], ["N", 0.5, 0.0, 0.4133], ["N", 0.6667, 0.3333, 0.4133], ["N", 0.8333, 0.6667, 0.4133], ["N", 0.8333, 0.1667, 0.4133], ["Ga", 0.0, 0.5, 0.3721], ["Ga", 0.1667, 0.8333, 0.3721], ["Ga", 0.0, 0.0, 0.3721], ["Ga", 0.1667, 0.3333, 0.3721], ["Ga", 0.3333, 0.6667, 0.3721], ["Ga", 0.3333, 0.1667, 0.3721], ["Ga", 0.5, 0.5, 0.3721], ["Ga", 0.6667, 0.8333, 0.3721], ["Ga", 0.5, 0.0, 0.3721], ["Ga", 0.6667, 0.3333, 0.3721], ["Ga", 0.8333, 0.6667, 0.3721], ["Ga", 0.8333, 0.1667, 0.3721], ["N", 0.1667, 0.6667, 0.3586], ["N", 0.3333, 1.0, 0.3586], ["N", 0.1667, 0.1667, 0.3586], ["N", 0.3333, 0.5, 0.3586], ["N", 0.5, 0.8333, 0.3586], ["N", 0.5, 0.3333, 0.3586], ["N", 0.6667, 0.6667, 0.3586], ["N", 0.8333, 1.0, 0.3586], ["N", 0.6667, 0.1667, 0.3586], ["N", 0.8333, 0.5, 0.3586], ["N", 0.0, 0.8333, 0.3586], ["N", 1.0, 0.3333, 0.3586], ["H", 0.3333, 1.0, 0.3371], ["H", 0.1667, 0.1667, 0.3371], ["H", 0.3333, 0.5, 0.3371], ["H", 0.5, 0.8333, 0.3371], ["H", 0.6667, 0.6667, 0.3371], ["H", 0.6667, 0.1667, 0.3371], ["H", 0.8333, 0.5, 0.3371], ["H", 0.0, 0.8333, 0.3371], ["H", 1.0, 0.3333, 0.3371], ["Ga", 0.0082, 0.5034, 0.9988], ["Ga", 0.1735, 0.8331, 0.0022], ["Ga", 0.0072, 0.0034, 0.9964], ["Ga", 0.1736, 0.3301, 0.9985], ["Ga", 0.336, 0.6658, 0.0018], ["Ga", 0.3344, 0.1635, 0.0013], ["Ga", 0.4989, 0.4969, 0.0085], ["Ga", 0.6675, 0.8262, 0.9977], ["Ga", 0.5049, 0.9988, 0.9983], ["Ga", 0.6698, 0.3405, 0.9945], ["Ga", 0.8385, 0.6641, 0.0084], ["Ga", 0.8417, 0.1739, 0.9961], ["N", 0.1712, 0.6678, 0.0151], ["N", 0.3398, 0.9989, 0.0145], ["N", 0.1678, 0.1629, 0.0141], ["N", 0.3356, 0.5003, 0.0156], ["N", 0.5066, 0.8325, 0.013], ["N", 0.5029, 0.3313, 0.0137], ["N", 0.67, 0.664, 0.0149], ["N", 0.835, 0.9985, 0.0102], ["N", 0.6714, 0.172, 0.0106], ["N", 0.8366, 0.4965, 0.0135], ["N", 0.0031, 0.835, 0.0137], ["N", 0.0063, 0.3353, 0.0131], ["Ga", 0.1665, 0.6661, 0.0553], ["Ga", 0.3352, 0.9999, 0.055], ["Ga", 0.1664, 0.1665, 0.0545], ["Ga", 0.3308, 0.4993, 0.0562], ["Ga", 0.5012, 0.8341, 0.0542], ["Ga", 0.5009, 0.3306, 0.0553], ["Ga", 0.667, 0.6685, 0.0567], ["Ga", 0.8342, 0.0011, 0.0527], ["Ga", 0.6681, 0.1675, 0.0526], ["Ga", 0.8335, 0.496, 0.0551], ["Ga", 0.0027, 0.8367, 0.0554], ["Ga", 0.0004, 0.3329, 0.0537], ["N", 0.0, 0.5, 0.0682], ["N", 0.1667, 0.8333, 0.0682], ["N", 0.0, 0.0, 0.0682], ["N", 0.1667, 0.3333, 0.0682], ["N", 0.3333, 0.6667, 0.0682], ["N", 0.3333, 0.1667, 0.0682], ["N", 0.5, 0.5, 0.0682], ["N", 0.6667, 0.8333, 0.0682], ["N", 0.5, 0.0, 0.0682], ["N", 0.6667, 0.3333, 0.0682], ["N", 0.8333, 0.6667, 0.0682], ["N", 0.8333, 0.1667, 0.0682], ["Ga", 0.0, 0.5, 0.1094], ["Ga", 0.1667, 0.8333, 0.1094], ["Ga", 0.0, 0.0, 0.1094], ["Ga", 0.1667, 0.3333, 0.1094], ["Ga", 0.3333, 0.6667, 0.1094], ["Ga", 0.3333, 0.1667, 0.1094], ["Ga", 0.5, 0.5, 0.1094], ["Ga", 0.6667, 0.8333, 0.1094], ["Ga", 0.5, 0.0, 0.1094], ["Ga", 0.6667, 0.3333, 0.1094], ["Ga", 0.8333, 0.6667, 0.1094], ["Ga", 0.8333, 0.1667, 0.1094], ["N", 0.1667, 0.6667, 0.1229], ["N", 0.3333, 1.0, 0.1229], ["N", 0.1667, 0.1667, 0.1229], ["N", 0.3333, 0.5, 0.1229], ["N", 0.5, 0.8333, 0.1229], ["N", 0.5, 0.3333, 0.1229], ["N", 0.6667, 0.6667, 0.1229], ["N", 0.8333, 1.0, 0.1229], ["N", 0.6667, 0.1667, 0.1229], ["N", 0.8333, 0.5, 0.1229], ["N", 0.0, 0.8333, 0.1229], ["N", 1.0, 0.3333, 0.1229], ["Ga", 0.1667, 0.6667, 0.1641], ["Ga", 0.3333, 1.0, 0.1641], ["Ga", 0.1667, 0.1667, 0.1641], ["Ga", 0.3333, 0.5, 0.1641], ["Ga", 0.5, 0.8333, 0.1641], ["Ga", 0.5, 0.3333, 0.1641], ["Ga", 0.6667, 0.6667, 0.1641], ["Ga", 0.8333, 1.0, 0.1641], ["Ga", 0.6667, 0.1667, 0.1641], ["Ga", 0.8333, 0.5, 0.1641], ["Ga", 0.0, 0.8333, 0.1641], ["Ga", 1.0, 0.3333, 0.1641], ["N", 0.0, 0.5, 0.1776], ["N", 0.1667, 0.8333, 0.1776], ["N", 0.0, 0.0, 0.1776], ["N", 0.1667, 0.3333, 0.1776], ["N", 0.3333, 0.6667, 0.1776], ["N", 0.3333, 0.1667, 0.1776], ["N", 0.5, 0.5, 0.1776], ["N", 0.6667, 0.8333, 0.1776], ["N", 0.5, 0.0, 0.1776], ["N", 0.6667, 0.3333, 0.1776], ["N", 0.8333, 0.6667, 0.1776], ["N", 0.8333, 0.1667, 0.1776], ["Ga", 0.0, 0.5, 0.2188], ["Ga", 0.1667, 0.8333, 0.2188], ["Ga", 0.0, 0.0, 0.2188], ["Ga", 0.1667, 0.3333, 0.2188], ["Ga", 0.3333, 0.6667, 0.2188], ["Ga", 0.3333, 0.1667, 0.2188], ["Ga", 0.5, 0.5, 0.2188], ["Ga", 0.6667, 0.8333, 0.2188], ["Ga", 0.5, 0.0, 0.2188], ["Ga", 0.6667, 0.3333, 0.2188], ["Ga", 0.8333, 0.6667, 0.2188], ["Ga", 0.8333, 0.1667, 0.2188], ["N", 0.1667, 0.6667, 0.2323], ["N", 0.3333, 1.0, 0.2323], ["N", 0.1667, 0.1667, 0.2323], ["N", 0.3333, 0.5, 0.2323], ["N", 0.5, 0.8333, 0.2323], ["N", 0.5, 0.3333, 0.2323], ["N", 0.6667, 0.6667, 0.2323], ["N", 0.8333, 1.0, 0.2323], ["N", 0.6667, 0.1667, 0.2323], ["N", 0.8333, 0.5, 0.2323], ["N", 0.0, 0.8333, 0.2323], ["N", 1.0, 0.3333, 0.2323], ["H", 0.3333, 1.0, 0.2537], ["H", 0.1667, 0.1667, 0.2537], ["H", 0.3333, 0.5, 0.2537], ["H", 0.5, 0.8333, 0.2537], ["H", 0.6667, 0.6667, 0.2537], ["H", 0.6667, 0.1667, 0.2537], ["H", 0.8333, 0.5, 0.2537], ["H", 0.0, 0.8333, 0.2537], ["H", 1.0, 0.3333, 0.2537], ["Y", 0.8497, 0.4977, 0.6562], ["N", 0.3047, 0.7193, 0.7365], ["O", 0.5758, 0.9023, 0.8884], ["O", 0.9973, 0.6466, 0.7023], ["Y", 0.0283, 0.0229, 0.7043], ["O", 0.994, 0.6395, 0.7639], ["O", 0.3093, 0.714, 0.8567], ["O", 0.8771, 0.2099, 0.958], ["O", 0.2509, 0.9997, 0.9126], ["O", 0.6825, 0.1654, 0.912], ["Y", 0.8542, 0.3679, 0.9316], ["Al", 0.955, 0.8218, 0.6453], ["N", 0.7379, 0.2546, 0.749], ["N", 0.0352, 0.5315, 0.96], ["Y", 0.8849, 0.3267, 0.8529], ["O", 0.2447, 0.7248, 0.9154], ["Al", 0.3854, 0.6234, 0.6575], ["O", 0.9331, 0.836, 0.7372], ["Al", 0.1901, 0.043, 0.6446], ["O", 0.5024, 0.9785, 0.9597], ["O", 0.8384, 0.1535, 0.6297], ["O", 0.0616, 0.3226, 0.7825], ["O", 0.3419, 0.9958, 0.8552], ["Al", 0.3754, 0.6249, 0.7565], ["O", 0.2477, 0.4575, 0.6696], ["Al", 0.1754, 0.4887, 0.9497], ["N", 0.3271, 0.4411, 0.7511], ["O", 0.7533, 0.9497, 0.7126], ["O", 0.6173, 0.829, 0.8327], ["O", 0.8348, 0.3869, 0.8097], ["Y", 0.6379, 0.743, 0.7936], ["O", 0.5274, 0.3033, 0.6907], ["Al", 0.9487, 0.8627, 0.8439], ["O", 0.0737, 0.1413, 0.7438], ["Y", 0.6131, 0.7251, 0.8748], ["Y", 0.2425, 0.8015, 0.7748], ["O", 0.0949, 0.4183, 0.9161], ["O", 0.3278, 0.7478, 0.6758], ["N", 0.8618, 0.8006, 0.8086], ["Al", 0.2348, 0.6146, 0.8249], ["O", 0.666, 0.8222, 0.6269], ["N", 0.5569, 0.6925, 0.6774], ["O", 0.2809, 0.3117, 0.8093], ["Al", 0.0112, 0.1136, 0.8656], ["O", 0.8786, 0.8354, 0.6783], ["O", 0.4516, 0.9627, 0.6302], ["Y", 0.3425, 0.107, 0.8103], ["O", 0.8472, 0.9327, 0.86], ["O", 0.723, 0.6337, 0.9027], ["N", 0.1497, 0.8479, 0.6369], ["Al", 0.1188, 0.3109, 0.8158], ["O", 0.98, 0.1516, 0.8297], ["Al", 0.7912, 0.9979, 0.8286], ["O", 0.8097, 0.968, 0.9183], ["O", 0.4538, 0.991, 0.799], ["Y", 0.8417, 0.8174, 0.9364], ["O", 0.4641, 0.3007, 0.9088], ["Y", 0.9859, 0.9666, 0.7753], ["Y", 0.3749, 0.3336, 0.6673], ["Al", 0.9251, 0.6704, 0.7329], ["O", 0.3506, 0.6607, 0.7941], ["O", 0.8534, 0.4483, 0.8869], ["Y", 0.9148, 0.6257, 0.8129], ["O", 0.6488, 0.7548, 0.9609], ["Y", 0.5093, 0.1601, 0.9352], ["Y", 0.8278, 0.192, 0.7109], ["Y", 0.3141, 0.1647, 0.8785], ["O", 0.9193, 0.3749, 0.6816], ["O", 0.0463, 0.3842, 0.7305], ["N", 0.8046, 0.6607, 0.6329], ["O", 0.7127, 0.1073, 0.8364], ["Al", 0.1406, 0.3201, 0.7494], ["O", 0.1737, 0.9581, 0.7843], ["Al", 0.1101, 0.6955, 0.9403], ["Y", 0.9414, 0.4188, 0.7674], ["Y", 0.146, 0.5766, 0.7031], ["O", 0.3369, 0.1374, 0.9635], ["O", 0.8992, 0.1744, 0.8826], ["O", 0.0113, 0.4984, 0.63], ["Y", 0.4671, 0.7968, 0.9336], ["O", 0.132, 0.6826, 0.8119], ["Y", 0.5957, 0.3334, 0.7344], ["Al", 0.7378, 0.0532, 0.8992], ["O", 0.3243, 0.6751, 0.6272], ["Al", 0.8673, 0.6137, 0.8896], ["O", 0.1711, 0.8404, 0.9631], ["O", 0.4532, 0.2771, 0.842], ["Al", 0.4435, 0.4204, 0.8311], ["N", 0.3513, 0.1894, 0.6321], ["O", 0.4439, 0.5298, 0.8566], ["O", 0.7394, 0.5579, 0.732], ["Al", 0.1901, 0.997, 0.9474], ["O", 0.1587, 0.2319, 0.8871], ["N", 0.6838, 0.3324, 0.633], ["Y", 0.7093, 0.7319, 0.7138], ["O", 0.5616, 0.73, 0.7489], ["O", 0.1065, 0.0217, 0.8528], ["Al", 0.2987, 0.8115, 0.6429], ["Al", 0.3993, 0.3835, 0.7779], ["O", 0.4564, 0.6134, 0.9101], ["O", 0.4519, 0.2596, 0.772], ["Y", 0.1828, 0.8161, 0.8797], ["Y", 0.035, 0.1896, 0.9317], ["O", 0.9664, 0.1541, 0.6819], ["Y", 0.5378, 0.1587, 0.6562], ["N", 0.127, 0.4393, 0.8407], ["N", 0.2049, 0.3463, 0.9601], ["N", 0.01, 0.001, 0.6328], ["Y", 0.5082, 0.8506, 0.7073], ["O", 0.774, 0.9944, 0.7902], ["O", 0.9852, 0.7098, 0.9184], ["N", 0.6629, 0.3743, 0.9555], ["O", 0.5354, 0.5126, 0.8004], ["N", 0.9582, 0.7141, 0.8584], ["Y", 0.6767, 0.1312, 0.7895], ["Y", 0.2521, 0.4979, 0.8826], ["Y", 0.489, 0.9273, 0.8457], ["Y", 0.0245, 0.3222, 0.6504], ["O", 0.4821, 0.5219, 0.6319], ["O", 0.6257, 0.0596, 0.6856], ["N", 0.0289, 0.9968, 0.9566], ["Y", 0.5388, 0.4813, 0.9311], ["Al", 0.6446, 0.6691, 0.6437], ["O", 0.2165, 0.1044, 0.6805], ["Y", 0.7841, 0.9804, 0.6587], ["O", 0.3258, 0.6449, 0.9634]]}, "structure_after_r2scan": {"lattice_angstrom": [[9.567, 5.524, 0.0], [-9.567, 5.524, 0.0], [0.0, 0.0, 47.484]], "sites_fractional": [["Ga", 0.9964, 0.5051, 0.593], ["Ga", 0.1583, 0.8382, 0.5938], ["Ga", 0.9966, 0.9992, 0.5932], ["Ga", 0.1637, 0.3308, 0.5824], ["Ga", 0.3302, 0.6677, 0.5897], ["Ga", 0.34, 0.1755, 0.593], ["Ga", 0.497, 0.4952, 0.5889], ["Ga", 0.6637, 0.8322, 0.5888], ["Ga", 0.493, 0.9973, 0.592], ["Ga", 0.6655, 0.3293, 0.5936], ["Ga", 0.8237, 0.6606, 0.5925], ["Ga", 0.8276, 0.163, 0.5911], ["N", 0.1632, 0.6711, 0.5786], ["N", 0.3281, 0.001, 0.5784], ["N", 0.1653, 0.1645, 0.5773], ["N", 0.3301, 0.5008, 0.5767], ["N", 0.4965, 0.8335, 0.5771], ["N", 0.5026, 0.3337, 0.5766], ["N", 0.662, 0.6643, 0.5763], ["N", 0.833, 0.9997, 0.5772], ["N", 0.6616, 0.1603, 0.5777], ["N", 0.8304, 0.4986, 0.5779], ["N", 0.9926, 0.8303, 0.5782], ["N", 0.9969, 0.3355, 0.5782], ["Ga", 0.1651, 0.668, 0.5371], ["Ga", 0.3323, 0.9996, 0.5373], ["Ga", 0.1667, 0.1633, 0.5359], ["Ga", 0.3351, 0.5022, 0.535], ["Ga", 0.5001, 0.8347, 0.5362], ["Ga", 0.5009, 0.3326, 0.5363], ["Ga", 0.6674, 0.6666, 0.5359], ["Ga", 0.8341, 0.0002, 0.5365], ["Ga", 0.6651, 0.1658, 0.5369], ["Ga", 0.8321, 0.4998, 0.5371], ["Ga", 0.999, 0.8323, 0.5372], ["Ga", 0.997, 0.334, 0.5358], ["N", 0.0, 0.5, 0.5227], ["N", 0.1667, 0.8333, 0.5227], ["N", 0.0, 0.0, 0.5227], ["N", 0.1667, 0.3333, 0.5227], ["N", 0.3333, 0.6667, 0.5227], ["N", 0.3333, 0.1667, 0.5227], ["N", 0.5, 0.5, 0.5227], ["N", 0.6667, 0.8333, 0.5227], ["N", 0.5, 0.0, 0.5227], ["N", 0.6667, 0.3333, 0.5227], ["N", 0.8333, 0.6667, 0.5227], ["N", 0.8333, 0.1667, 0.5227], ["Ga", 0.0, 0.5, 0.4815], ["Ga", 0.1667, 0.8333, 0.4815], ["Ga", 0.0, 0.0, 0.4815], ["Ga", 0.1667, 0.3333, 0.4815], ["Ga", 0.3333, 0.6667, 0.4815], ["Ga", 0.3333, 0.1667, 0.4815], ["Ga", 0.5, 0.5, 0.4815], ["Ga", 0.6667, 0.8333, 0.4815], ["Ga", 0.5, 0.0, 0.4815], ["Ga", 0.6667, 0.3333, 0.4815], ["Ga", 0.8333, 0.6667, 0.4815], ["Ga", 0.8333, 0.1667, 0.4815], ["N", 0.1667, 0.6667, 0.468], ["N", 0.3333, 1.0, 0.468], ["N", 0.1667, 0.1667, 0.468], ["N", 0.3333, 0.5, 0.468], ["N", 0.5, 0.8333, 0.468], ["N", 0.5, 0.3333, 0.468], ["N", 0.6667, 0.6667, 0.468], ["N", 0.8333, 1.0, 0.468], ["N", 0.6667, 0.1667, 0.468], ["N", 0.8333, 0.5, 0.468], ["N", 0.0, 0.8333, 0.468], ["N", 1.0, 0.3333, 0.468], ["Ga", 0.1667, 0.6667, 0.4268], ["Ga", 0.3333, 1.0, 0.4268], ["Ga", 0.1667, 0.1667, 0.4268], ["Ga", 0.3333, 0.5, 0.4268], ["Ga", 0.5, 0.8333, 0.4268], ["Ga", 0.5, 0.3333, 0.4268], ["Ga", 0.6667, 0.6667, 0.4268], ["Ga", 0.8333, 1.0, 0.4268], ["Ga", 0.6667, 0.1667, 0.4268], ["Ga", 0.8333, 0.5, 0.4268], ["Ga", 0.0, 0.8333, 0.4268], ["Ga", 1.0, 0.3333, 0.4268], ["N", 0.0, 0.5, 0.4133], ["N", 0.1667, 0.8333, 0.4133], ["N", 0.0, 0.0, 0.4133], ["N", 0.1667, 0.3333, 0.4133], ["N", 0.3333, 0.6667, 0.4133], ["N", 0.3333, 0.1667, 0.4133], ["N", 0.5, 0.5, 0.4133], ["N", 0.6667, 0.8333, 0.4133], ["N", 0.5, 0.0, 0.4133], ["N", 0.6667, 0.3333, 0.4133], ["N", 0.8333, 0.6667, 0.4133], ["N", 0.8333, 0.1667, 0.4133], ["Ga", 0.0, 0.5, 0.3721], ["Ga", 0.1667, 0.8333, 0.3721], ["Ga", 0.0, 0.0, 0.3721], ["Ga", 0.1667, 0.3333, 0.3721], ["Ga", 0.3333, 0.6667, 0.3721], ["Ga", 0.3333, 0.1667, 0.3721], ["Ga", 0.5, 0.5, 0.3721], ["Ga", 0.6667, 0.8333, 0.3721], ["Ga", 0.5, 0.0, 0.3721], ["Ga", 0.6667, 0.3333, 0.3721], ["Ga", 0.8333, 0.6667, 0.3721], ["Ga", 0.8333, 0.1667, 0.3721], ["N", 0.1667, 0.6667, 0.3586], ["N", 0.3333, 1.0, 0.3586], ["N", 0.1667, 0.1667, 0.3586], ["N", 0.3333, 0.5, 0.3586], ["N", 0.5, 0.8333, 0.3586], ["N", 0.5, 0.3333, 0.3586], ["N", 0.6667, 0.6667, 0.3586], ["N", 0.8333, 1.0, 0.3586], ["N", 0.6667, 0.1667, 0.3586], ["N", 0.8333, 0.5, 0.3586], ["N", 0.0, 0.8333, 0.3586], ["N", 1.0, 0.3333, 0.3586], ["H", 0.3333, 1.0, 0.3371], ["H", 0.1667, 0.1667, 0.3371], ["H", 0.3333, 0.5, 0.3371], ["H", 0.5, 0.8333, 0.3371], ["H", 0.6667, 0.6667, 0.3371], ["H", 0.6667, 0.1667, 0.3371], ["H", 0.8333, 0.5, 0.3371], ["H", 0.0, 0.8333, 0.3371], ["H", 1.0, 0.3333, 0.3371], ["Ga", 0.0079, 0.5052, 0.9985], ["Ga", 0.1726, 0.8343, 0.0018], ["Ga", 0.007, 0.0053, 0.9961], ["Ga", 0.1735, 0.332, 0.998], ["Ga", 0.3358, 0.667, 0.0012], ["Ga", 0.3342, 0.1647, 0.0012], ["Ga", 0.4989, 0.4981, 0.0077], ["Ga", 0.6671, 0.8274, 0.9975], ["Ga", 0.5039, 0.9997, 0.9978], ["Ga", 0.6688, 0.3409, 0.9945], ["Ga", 0.8377, 0.6647, 0.0082], ["Ga", 0.8413, 0.1753, 0.9961], ["N", 0.1716, 0.6696, 0.0147], ["N", 0.3393, 0.9997, 0.0142], ["N", 0.1682, 0.1649, 0.0139], ["N", 0.3357, 0.502, 0.0152], ["N", 0.5059, 0.8336, 0.0126], ["N", 0.5025, 0.3325, 0.0136], ["N", 0.6697, 0.6655, 0.0148], ["N", 0.8348, 0.9999, 0.0101], ["N", 0.6706, 0.172, 0.0106], ["N", 0.8362, 0.4973, 0.0134], ["N", 0.0028, 0.836, 0.0134], ["N", 0.0061, 0.3369, 0.013], ["Ga", 0.1667, 0.6664, 0.055], ["Ga", 0.3352, 1.0, 0.0547], ["Ga", 0.1663, 0.1668, 0.0543], ["Ga", 0.3308, 0.4996, 0.0558], ["Ga", 0.501, 0.8343, 0.0539], ["Ga", 0.5007, 0.3309, 0.0551], ["Ga", 0.6668, 0.6685, 0.0564], ["Ga", 0.8341, 0.0013, 0.0526], ["Ga", 0.6679, 0.1674, 0.0525], ["Ga", 0.8336, 0.4962, 0.0549], ["Ga", 0.0027, 0.8369, 0.0552], ["Ga", 0.0005, 0.3332, 0.0535], ["N", 0.0, 0.5, 0.0682], ["N", 0.1667, 0.8333, 0.0682], ["N", 0.0, 0.0, 0.0682], ["N", 0.1667, 0.3333, 0.0682], ["N", 0.3333, 0.6667, 0.0682], ["N", 0.3333, 0.1667, 0.0682], ["N", 0.5, 0.5, 0.0682], ["N", 0.6667, 0.8333, 0.0682], ["N", 0.5, 0.0, 0.0682], ["N", 0.6667, 0.3333, 0.0682], ["N", 0.8333, 0.6667, 0.0682], ["N", 0.8333, 0.1667, 0.0682], ["Ga", 0.0, 0.5, 0.1094], ["Ga", 0.1667, 0.8333, 0.1094], ["Ga", 0.0, 0.0, 0.1094], ["Ga", 0.1667, 0.3333, 0.1094], ["Ga", 0.3333, 0.6667, 0.1094], ["Ga", 0.3333, 0.1667, 0.1094], ["Ga", 0.5, 0.5, 0.1094], ["Ga", 0.6667, 0.8333, 0.1094], ["Ga", 0.5, 0.0, 0.1094], ["Ga", 0.6667, 0.3333, 0.1094], ["Ga", 0.8333, 0.6667, 0.1094], ["Ga", 0.8333, 0.1667, 0.1094], ["N", 0.1667, 0.6667, 0.1229], ["N", 0.3333, 1.0, 0.1229], ["N", 0.1667, 0.1667, 0.1229], ["N", 0.3333, 0.5, 0.1229], ["N", 0.5, 0.8333, 0.1229], ["N", 0.5, 0.3333, 0.1229], ["N", 0.6667, 0.6667, 0.1229], ["N", 0.8333, 1.0, 0.1229], ["N", 0.6667, 0.1667, 0.1229], ["N", 0.8333, 0.5, 0.1229], ["N", 0.0, 0.8333, 0.1229], ["N", 1.0, 0.3333, 0.1229], ["Ga", 0.1667, 0.6667, 0.1641], ["Ga", 0.3333, 1.0, 0.1641], ["Ga", 0.1667, 0.1667, 0.1641], ["Ga", 0.3333, 0.5, 0.1641], ["Ga", 0.5, 0.8333, 0.1641], ["Ga", 0.5, 0.3333, 0.1641], ["Ga", 0.6667, 0.6667, 0.1641], ["Ga", 0.8333, 1.0, 0.1641], ["Ga", 0.6667, 0.1667, 0.1641], ["Ga", 0.8333, 0.5, 0.1641], ["Ga", 0.0, 0.8333, 0.1641], ["Ga", 1.0, 0.3333, 0.1641], ["N", 0.0, 0.5, 0.1776], ["N", 0.1667, 0.8333, 0.1776], ["N", 0.0, 0.0, 0.1776], ["N", 0.1667, 0.3333, 0.1776], ["N", 0.3333, 0.6667, 0.1776], ["N", 0.3333, 0.1667, 0.1776], ["N", 0.5, 0.5, 0.1776], ["N", 0.6667, 0.8333, 0.1776], ["N", 0.5, 0.0, 0.1776], ["N", 0.6667, 0.3333, 0.1776], ["N", 0.8333, 0.6667, 0.1776], ["N", 0.8333, 0.1667, 0.1776], ["Ga", 0.0, 0.5, 0.2188], ["Ga", 0.1667, 0.8333, 0.2188], ["Ga", 0.0, 0.0, 0.2188], ["Ga", 0.1667, 0.3333, 0.2188], ["Ga", 0.3333, 0.6667, 0.2188], ["Ga", 0.3333, 0.1667, 0.2188], ["Ga", 0.5, 0.5, 0.2188], ["Ga", 0.6667, 0.8333, 0.2188], ["Ga", 0.5, 0.0, 0.2188], ["Ga", 0.6667, 0.3333, 0.2188], ["Ga", 0.8333, 0.6667, 0.2188], ["Ga", 0.8333, 0.1667, 0.2188], ["N", 0.1667, 0.6667, 0.2323], ["N", 0.3333, 1.0, 0.2323], ["N", 0.1667, 0.1667, 0.2323], ["N", 0.3333, 0.5, 0.2323], ["N", 0.5, 0.8333, 0.2323], ["N", 0.5, 0.3333, 0.2323], ["N", 0.6667, 0.6667, 0.2323], ["N", 0.8333, 1.0, 0.2323], ["N", 0.6667, 0.1667, 0.2323], ["N", 0.8333, 0.5, 0.2323], ["N", 0.0, 0.8333, 0.2323], ["N", 1.0, 0.3333, 0.2323], ["H", 0.3333, 1.0, 0.2537], ["H", 0.1667, 0.1667, 0.2537], ["H", 0.3333, 0.5, 0.2537], ["H", 0.5, 0.8333, 0.2537], ["H", 0.6667, 0.6667, 0.2537], ["H", 0.6667, 0.1667, 0.2537], ["H", 0.8333, 0.5, 0.2537], ["H", 0.0, 0.8333, 0.2537], ["H", 1.0, 0.3333, 0.2537], ["Y", 0.8045, 0.4761, 0.6579], ["N", 0.2822, 0.7261, 0.7381], ["O", 0.5728, 0.9036, 0.8877], ["O", 0.9848, 0.6549, 0.705], ["Y", 0.0379, 0.0267, 0.7051], ["O", 0.9687, 0.6479, 0.7654], ["O", 0.2963, 0.7192, 0.8553], ["O", 0.8756, 0.2123, 0.958], ["O", 0.2525, 0.0082, 0.9123], ["O", 0.6803, 0.1671, 0.9111], ["Y", 0.8507, 0.3692, 0.9316], ["Al", 0.956, 0.8145, 0.6466], ["N", 0.7464, 0.2684, 0.7509], ["N", 0.0331, 0.5357, 0.9596], ["Y", 0.8784, 0.3314, 0.8536], ["O", 0.2409, 0.7336, 0.9149], ["Al", 0.3755, 0.6349, 0.661], ["O", 0.9081, 0.8433, 0.7382], ["Al", 0.1883, 0.0468, 0.6454], ["O", 0.499, 0.9811, 0.9592], ["O", 0.8519, 0.1582, 0.6291], ["O", 0.0524, 0.3227, 0.7822], ["O", 0.3377, 0.0019, 0.854], ["Al", 0.3614, 0.6344, 0.7566], ["O", 0.2335, 0.4668, 0.6696], ["Al", 0.1731, 0.4923, 0.9493], ["N", 0.3193, 0.4533, 0.7498], ["O", 0.7029, 0.948, 0.7022], ["O", 0.6088, 0.8296, 0.8318], ["O", 0.8223, 0.3839, 0.8106], ["Y", 0.629, 0.7503, 0.7921], ["O", 0.5577, 0.3542, 0.6843], ["Al", 0.9378, 0.8623, 0.845], ["O", 0.065, 0.1474, 0.7433], ["Y", 0.6072, 0.7261, 0.8738], ["Y", 0.2196, 0.8019, 0.7765], ["O", 0.0923, 0.4216, 0.9158], ["O", 0.3324, 0.7634, 0.6774], ["N", 0.8504, 0.8078, 0.8096], ["Al", 0.2211, 0.6121, 0.8247], ["O", 0.6589, 0.8178, 0.6275], ["N", 0.534, 0.6416, 0.6752], ["O", 0.2785, 0.3164, 0.8067], ["Al", 0.0079, 0.1147, 0.8655], ["O", 0.8793, 0.8402, 0.679], ["O", 0.4545, 0.9697, 0.6315], ["Y", 0.3488, 0.1212, 0.8072], ["O", 0.8368, 0.9338, 0.8604], ["O", 0.717, 0.6371, 0.9025], ["N", 0.1518, 0.8521, 0.6371], ["Al", 0.1131, 0.3086, 0.8149], ["O", 0.9827, 0.1416, 0.8281], ["Al", 0.7859, 0.9954, 0.828], ["O", 0.8123, 0.9766, 0.9178], ["O", 0.4549, 0.0023, 0.7986], ["Y", 0.8399, 0.8234, 0.9358], ["O", 0.4638, 0.3071, 0.9081], ["Y", 0.9764, 0.9781, 0.7768], ["Y", 0.3882, 0.3707, 0.6654], ["Al", 0.8988, 0.675, 0.7341], ["O", 0.3399, 0.6667, 0.7942], ["O", 0.847, 0.4512, 0.8878], ["Y", 0.8894, 0.6212, 0.8127], ["O", 0.6491, 0.7576, 0.9606], ["Y", 0.5066, 0.1633, 0.9344], ["Y", 0.8171, 0.193, 0.7127], ["Y", 0.3144, 0.1704, 0.8773], ["O", 0.8874, 0.3647, 0.6832], ["O", 0.0402, 0.3938, 0.7301], ["N", 0.8021, 0.6588, 0.6329], ["O", 0.7132, 0.1084, 0.8372], ["Al", 0.1332, 0.3273, 0.7489], ["O", 0.1662, 0.968, 0.785], ["Al", 0.1059, 0.7, 0.9398], ["Y", 0.9444, 0.4345, 0.7685], ["Y", 0.1328, 0.5887, 0.7043], ["O", 0.3366, 0.141, 0.9633], ["O", 0.8993, 0.179, 0.8819], ["O", 0.9924, 0.4992, 0.6318], ["Y", 0.4587, 0.8007, 0.932], ["O", 0.1039, 0.6601, 0.8104], ["Y", 0.5925, 0.3176, 0.7296], ["Al", 0.7359, 0.0554, 0.898], ["O", 0.3246, 0.6815, 0.6286], ["Al", 0.8607, 0.616, 0.8898], ["O", 0.1691, 0.8442, 0.9628], ["O", 0.45, 0.285, 0.8402], ["Al", 0.4367, 0.4261, 0.8287], ["N", 0.3432, 0.1969, 0.632], ["O", 0.4388, 0.5335, 0.8548], ["O", 0.7159, 0.5591, 0.7308], ["Al", 0.1899, 0.0016, 0.9471], ["O", 0.1606, 0.2419, 0.8854], ["N", 0.6698, 0.309, 0.6317], ["Y", 0.6808, 0.7309, 0.7118], ["O", 0.5465, 0.7479, 0.7477], ["O", 0.0947, 0.0116, 0.8574], ["Al", 0.3001, 0.8192, 0.6434], ["Al", 0.4001, 0.3935, 0.7745], ["O", 0.4499, 0.6146, 0.9092], ["O", 0.4477, 0.2663, 0.7675], ["Y", 0.1755, 0.8236, 0.8787], ["Y", 0.0326, 0.193, 0.9313], ["O", 0.965, 0.1554, 0.684], ["Y", 0.5108, 0.1614, 0.6578], ["N", 0.1198, 0.4351, 0.8402], ["N", 0.2039, 0.3506, 0.9597], ["N", 0.0067, 0.9938, 0.6331], ["Y", 0.4845, 0.8863, 0.7128], ["O", 0.7678, 0.9993, 0.7895], ["O", 0.9805, 0.7158, 0.9181], ["N", 0.6607, 0.374, 0.9555], ["O", 0.5331, 0.5186, 0.7983], ["N", 0.9455, 0.7108, 0.8579], ["Y", 0.6827, 0.149, 0.7909], ["Y", 0.246, 0.4913, 0.8817], ["Y", 0.4829, 0.9297, 0.8446], ["Y", 0.0121, 0.3322, 0.6532], ["O", 0.4882, 0.5078, 0.6273], ["O", 0.5636, 0.1073, 0.7035], ["N", 0.0282, 0.0013, 0.9563], ["Y", 0.5334, 0.4856, 0.9308], ["Al", 0.6336, 0.6584, 0.642], ["O", 0.2256, 0.0991, 0.6817], ["Y", 0.8087, 0.983, 0.6559], ["O", 0.3246, 0.648, 0.9626]]}, "definitions": "The barrier for holes is the channel's valence edge less the insulator's, and that for electrons is the insulator's conduction edge less the channel's. By our own rule, the glass's valence edge passes over one filled level for every 20 anions, which in oxides usually puts it 0.2 to 0.7 eV under the highest, and with nitrogen can put it further. Its conduction edge passes over up to as many empty levels that are spread over fewer than ten atoms.", "run_times": ["r²SCAN and HSE06 on the channel's crystal (4 atoms): 11 s on 16 vCPUs (Intel Xeon).", "melt, quench and vibrations of the glass with PET-MAD, 6 runs (111 atoms): 3,149 to 3,688 s each on 4 vCPUs (AMD EPYC).", "r²SCAN relaxation of the glass in the DFT code, 6 runs (111 atoms): 101 to 685 s each on 16 vCPUs (AMD EPYC, Intel Xeon).", "levels of the glass in the DFT code, once with HSE06 and twice with dielectric-dependent PBE0, 6 runs (111 atoms): 219 to 407 s each on 16 vCPUs (AMD EPYC, Intel Xeon).", "melt and quench of the insulator on the channel with PET-MAD, 10 runs (294 atoms): 663 to 2,223 s each on 16 vCPUs (AMD EPYC, Intel Xeon).", "r²SCAN relaxation of the stack in the DFT code, 10 runs (384 atoms): 368 to 1,001 s each on 16 vCPUs (AMD EPYC, Intel Xeon)."]}